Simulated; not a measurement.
{"formula": "Y3Ir3Si", "space_group": "C2/m", "property": "optical response and colour of a metal", "method": {"name": "r²SCAN", "program": "dft", "known_error": "In our tests on 21 metals, its reflectance near 633 nm missed the measured one by 4 percentage points in the median, but by 19 to 28 in copper, TiN and AuAl₂, and in an earlier test by 38 in VN."}, "notes": ["The spectrum is that of independent particles, without local fields or spin–orbit coupling. The free electrons' damping isn't calculated, but taken as 0.1 eV. The transitions between bands are smeared by 0.1 eV, and their lifetimes, which would smooth peaks and dips, are left out.", "A reflectance is a flat surface's at normal incidence, and the colour is that of its mirror reflection in daylight. They and ε are means over polarisations. The film is free-standing and has that mean ε, and the sunlight is AM1.5G. The sphere is far smaller than the wavelength, and a value for a range is a mean over photon energy.", "The lowest plasmon is taken as the first energy at which ε₁ rises through zero with an ε₂ under 2, or under 5 if that zero is sharp. The strongest peak of energy loss can lie far higher. Over 8 eV ε₁ often grazes zero, so the plasmon can be many eV wide, and another zero could have counted. Its energy hasn't been tested against measurement."], "values": {"unscreened_plasma_energy_of_free_electrons_eV": 2.73, "least_unscreened_plasma_energy_over_polarisations_eV": 1.76, "polarisation_of_plasmon_and_onset": "in the direction in which the crystal conducts best", "lowest_plasmon_eV": 15.1, "interband_onset_eV": null, "reflectance_percent": {"450 nm": 54, "550 nm": 54, "633 nm": 58, "650 nm": 58}, "permittivity_at_633_nm": {"ε1": -1.2, "ε2": 24}, "interband_ε2": {"0.5 eV": 55, "0.75 eV": 38, "1 eV": 32, "1.25 eV": 31, "1.5 eV": 28, "2 eV": 23, "3 eV": 15, "5 eV": 7.3}, "plasmonic_quality_−ε1/ε2_at_633_nm": 0.05, "colour_CIELAB": {"L*": 79, "a*": 2, "b*": 1, "C*": 3}, "sunlight_absorbed_by_an_opaque_piece_percent": 43, "daylight_through_a_10_nm_film_percent": 22, "width_of_hyperbolic_range_eV": 0.0, "absorption_of_a_small_sphere_in_water_um2_per_um3": {"400 to 700 nm": 14, "700 to 1350 nm": 4.3}, "mean_interband_ε2_from_800_to_2500_nm": 34}, "structure": {"cell": {"a": 10.33, "b": 4.012, "c": 14.492, "beta": 108.66}, "sites": [["Y", "4i", 0.0132, 0, 0.3801], ["Y", "4i", 0.1111, 0, 0.9265], ["Y", "4i", 0.2415, 0, 0.2218], ["Ir", "4i", 0.3311, 0, 0.4606], ["Ir", "4i", 0.3861, 0, 0.9228], ["Ir", "4i", 0.4605, 0, 0.7626], ["Si", "4i", 0.2739, 0, 0.6121]], "relaxed_in": "r²SCAN", "starting_structure": "a calculated one from the Alexandria database"}, "ground_state": {"method": "r²SCAN", "program": "dft", "energy_above_hull_meV_per_atom": 50, "magnetic_order": "none"}, "notes_on_the_results": {"notes": ["The free electrons' plasma energy is 2.73 eV (3.3 along b, 3.0 nearly perpendicular to the ab plane and 1.8 at 6° from a). The plasmon is given for light polarised in the direction in which the crystal conducts best. That polarisation's ε₁ first rises through zero at 0.79 eV, but with an ε₂ of 32 that is too damped to count as a plasmon. The lowest zero that is sharp, or has little loss, is the plasmon at 15.10 eV.", "For light polarised in the direction in which the crystal conducts best, the ε₂ of the transitions between bands is already over 1 at 0.3 eV, the lowest energy that is looked at, so no onset is given. A clear window, in which it stays under 1 just above the plasmon, is looked for only where the plasmon lies under 5 eV.", "At 633 nm, by axis, ε is −7.0 + 24i nearly perpendicular to the ab plane, −1.2 + 25i along b and 4.7 + 23i at 5° from a. Depending on the polarisation, the reflectance runs from 53 to 63%, a contrast of 9 points by the unrounded values.", "The absorption of a small sphere of it in water has no strong, clear peak between 0.5 and 5 eV, but rises to 63 μm² per μm³ by 5 eV. The sphere's plasmon needs ε₁ near −3.5 and a small ε₂.", "From 1.61 eV to 2.90 eV, ε₁ is negative for one polarisation and positive for another, and that is the widest of several such stretches. But to count as hyperbolic it has to be larger in size than ε₂ in both, and no such range is 0.05 eV wide. Within that stretch it comes nearest at 1.90 eV, where ε is −6.8 + 27i nearly perpendicular to the ab plane and 6.0 + 24i at 6° from a."]}, "run_times": {"this_property": ["r²SCAN single point with independent-particle optics (14 atoms, 225 k-points, 232 bands, k·p interpolation between the k-points): 81 s on 16 vCPUs (AMD EPYC)."]}}